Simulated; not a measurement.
{"material": "amorphous SiO₂/largely crystalline HfO₂ with an oxide layer of 75% Ba and 25% V", "family": "dipole layers between amorphous silica and largely crystalline hafnia", "design": {"dopant": "V", "codopant": "Ba", "share": 75}, "added_cations_1e14_per_cm2": {"Ba": 5.44, "V": 1.81}, "method": "Learned potentials made this structure. NEP89 quenched the two films, and PET-MAD relaxed them, and then, with every mass set to 25 u, melted the middle of the stack at 5000 K, held it at 3200 K for 4.5 ps, cooled it to 1400 K in 9 ps and then to 100 K, and relaxed it. r²SCAN at 500 eV (PAW, Γ point, dipole correction) then relaxed it for up to 12 steps, towards 0.12 eV/Å. Atoms tagged 0 stayed where the potentials put them, and those tagged 2 moved as one body. The undoped stacks' and crystalline oxides' values were calculated beforehand in the DFT code, with the same PAW files. A threshold shift is the vacuum step of a blank, which is the same stack with a layer of HfO₂, less this stack's.", "check_against_measurements": "This method missed its check: for six elements, differences between mean shifts were 0.32 V off, where 0.25 was allowed and predicting no change gives 0.44. That supports a large change's direction, and not its size. The other quantities are unchecked. No measured shift was compared for Ba. No measured shift was compared for V.", "limits": "There is no silicon channel, gate metal or fixed charge, and the layer was put at the interface by hand. The potentials have no explicit long-range electrostatics. PET-MAD's energies favour large dipoles more than r²SCAN's do, so it probably exaggerates differences between layers. The slab's free faces can set its gap. The melt's height is fixed by an assumed volume for each oxide, which the added thickness mostly repeats.", "note": "This is one small glass. Its step scatters from glass to glass by 0.6 to 1.2 V, depending on the layer, so only the mean of many is a prediction. A state's shares are as the DFT code divides it among the atoms, and another division would give other shares.", "zero_of_the_shifts": "The blank only adds HfO₂ to HfO₂, which should shift nothing, yet its vacuum step lies 0.26 ± 0.05 V from that of the stack with no layer, for an unknown cause. So the zero of these shifts is unsure by about that much, and those from the blank were mostly more negative than the measured ones.", "threshold_shift_of_all_cells_V": {"mean": -1.229, "standard_error": 0.091, "cells": 128, "mean_from_the_stack_with_no_layer": -0.965}, "r2SCAN": {"vacuum_step_hafnia_less_silica_eV": -1.064, "slab_gap_eV": 1.857, "highest_filled_state_shares": {"Si": 0.0, "O": 0.94, "Hf": 0.04, "Ba": 0.02, "V": 0.0}, "lowest_empty_state_shares": {"Si": 0.0, "O": 0.25, "Hf": 0.04, "Ba": 0.0, "V": 0.71}, "threshold_shift_V": -0.097, "largest_force_left_eV_per_angstrom": 0.056, "dopants": {"Ba": {"effective_coordination_number": 6.25, "oxygen_bond_angstrom": 2.713, "share_of_its_oxygens_on_Si": 0.44, "share_of_its_oxygens_on_Hf": 0.59}, "V": {"effective_coordination_number": 4.19, "oxygen_bond_angstrom": 1.751, "share_of_its_oxygens_on_Si": 0.0, "share_of_its_oxygens_on_Hf": 1.0}}, "Si_O_Si_bridges": 45, "oxygens_on_one_Si": 6, "O_O_bonds": 0}, "structure_from_the_learned_potentials": {"cell_angstrom": [10.5, 10.5, 30.0], "elements": "Si Si O O Si O Si O Si Si O O O O O O Si O O Si O O Si O O O O O Si O O O O Si O O Si Si O O Si O Si Si O O Si Si O O O O O O Si O O O O O O O Si O O Si O Si Si O O Si O O O O O O Hf O Hf O O O Hf O O O O O O O Hf O O Hf O O O Hf O Hf Hf Hf Hf O Hf O Hf Hf O Hf O O O O O Hf O O Hf Hf O O Hf Hf O O O O O O O O O Hf Hf O O O Hf O Hf Hf O Ba O O O O V O Ba V O O Ba O O Ba O Ba Ba", "tags": "0101000011100001110111100100111111100110000111000101011000111001111011102221111221112111112212221111212212212112212121122121211112111222112111121111111111111111111", "positions_angstrom": [[4.026, 0.804, 6.235], [7.719, 3.359, 12.185], [7.85, 9.579, 5.388], [8.025, 6.191, 9.999], [6.425, 9.243, 6.146], [7.815, 1.216, 8.602], [9.622, 6.257, 6.064], [5.628, 2.714, 8.882], [4.653, 7.677, 10.97], [1.822, 3.23, 10.423], [1.845, 6.023, 12.888], [0.784, 2.546, 5.544], [5.471, 4.987, 5.595], [0.204, 5.222, 5.363], [9.85, 6.064, 7.682], [5.876, 7.664, 9.843], [6.826, 1.975, 9.658], [1.963, 9.522, 9.204], [6.724, 6.075, 7.656], [6.558, 6.306, 9.262], [9.882, 6.125, 12.046], [3.377, 3.827, 10.125], [0.756, 7.022, 12.365], [9.876, 7.841, 5.717], [8.093, 5.905, 5.554], [4.278, 9.154, 11.602], [2.8, 4.302, 5.483], [1.184, 4.244, 7.556], [8.342, 6.283, 11.589], [5.976, 0.965, 10.631], [1.304, 6.685, 8.866], [1.94, 1.799, 9.585], [6.374, 2.461, 12.745], [4.658, 3.99, 9.153], [5.61, 5.103, 9.829], [3.598, 0.368, 7.768], [8.024, 10.09, 8.512], [1.902, 7.95, 9.712], [3.365, 7.345, 10.056], [4.524, 2.376, 6.078], [1.084, 0.961, 5.847], [5.212, 10.276, 5.762], [9.383, 9.387, 5.958], [8.27, 9.427, 11.673], [8.941, 2.89, 13.037], [1.93, 10.225, 12.587], [1.238, 4.073, 5.944], [2.177, 0.593, 8.557], [4.113, 4.438, 7.736], [2.074, 1.411, 18.178], [6.049, 7.687, 5.748], [1.011, 7.963, 11.073], [2.629, 0.649, 5.366], [8.177, 9.576, 10.058], [5.954, 0.93, 12.246], [6.734, 9.429, 7.748], [9.28, 9.691, 7.564], [1.032, 0.646, 7.434], [7.703, 2.983, 10.582], [0.613, 4.287, 9.888], [7.972, 7.838, 12.084], [10.432, 10.447, 5.265], [4.257, 4.004, 6.178], [3.471, 8.991, 14.257], [7.522, 5.031, 12.306], [0.463, 9.789, 13.247], [7.105, 10.264, 12.555], [0.467, 5.274, 8.576], [3.481, 9.802, 12.862], [5.02, 6.753, 12.204], [9.695, 9.983, 12.181], [6.55, 6.152, 6.061], [5.582, 9.796, 23.923], [8.047, 8.377, 22.58], [3.032, 9.919, 24.036], [7.369, 5.933, 17.883], [2.795, 3.751, 15.11], [0.386, 1.065, 22.092], [3.525, 4.879, 16.466], [0.055, 9.947, 24.079], [9.883, 1.373, 23.726], [5.83, 8.508, 18.869], [0.224, 8.276, 21.914], [2.806, 4.68, 18.445], [9.65, 4.71, 23.593], [8.137, 10.293, 20.623], [9.421, 5.668, 15.889], [0.311, 7.89, 19.073], [7.893, 6.927, 20.499], [0.451, 4.825, 22.031], [3.143, 6.577, 23.964], [8.071, 4.525, 22.409], [4.327, 1.295, 20.285], [0.647, 3.036, 23.873], [8.516, 6.402, 24.054], [6.803, 9.981, 22.353], [5.232, 3.088, 19.79], [3.332, 7.775, 18.27], [5.402, 4.974, 21.904], [1.643, 6.52, 18.606], [5.611, 1.32, 22.117], [4.203, 8.198, 20.095], [4.286, 8.259, 23.474], [1.976, 3.032, 22.347], [6.564, 9.877, 17.336], [2.799, 8.286, 22.06], [1.688, 9.982, 22.43], [4.412, 6.452, 15.635], [4.338, 1.073, 23.727], [1.112, 3.294, 18.694], [7.637, 9.226, 15.812], [9.708, 8.052, 23.631], [0.456, 6.462, 23.935], [5.504, 7.821, 21.783], [2.877, 4.824, 22.119], [0.412, 8.146, 13.528], [5.864, 1.763, 24.735], [4.098, 4.639, 20.252], [4.881, 9.182, 16.446], [8.734, 2.982, 24.435], [7.012, 6.351, 22.536], [8.988, 4.511, 17.342], [8.122, 0.892, 23.005], [10.47, 2.503, 20.003], [4.406, 4.96, 23.628], [3.314, 8.086, 16.206], [0.149, 5.103, 18.707], [1.825, 9.533, 17.084], [2.704, 6.506, 20.385], [3.563, 3.037, 23.797], [7.894, 3.102, 19.101], [8.155, 8.398, 18.416], [10.353, 10.387, 19.067], [5.635, 6.789, 23.91], [2.816, 1.168, 22.205], [1.77, 6.486, 22.366], [6.366, 2.505, 17.769], [4.895, 9.947, 20.992], [6.095, 4.315, 24.415], [2.745, 2.942, 20.388], [8.854, 1.442, 19.558], [1.91, 6.475, 16.58], [9.224, 8.601, 20.031], [6.924, 2.83, 23.495], [5.299, 6.23, 19.571], [9.916, 8.185, 16.234], [0.183, 10.493, 14.632], [7.651, 3.371, 16.46], [4.526, 0.645, 13.02], [4.838, 3.542, 17.008], [1.527, 10.349, 18.566], [2.518, 9.95, 19.977], [0.38, 4.173, 14.112], [6.853, 6.985, 19.046], [10.461, 3.058, 17.093], [7.985, 0.805, 17.913], [8.461, 1.291, 15.095], [1.748, 3.118, 11.984], [5.204, 0.798, 18.62], [3.619, 1.232, 15.806], [6.09, 1.105, 16.248], [3.885, 4.533, 12.741], [6.267, 7.664, 14.346]]}, "structure_after_r2SCAN": {"cell_angstrom": [10.5, 10.5, 30.0], "elements": "Si Si O O Si O Si O Si Si O O O O O O Si O O Si O O Si O O O O O Si O O O O Si O O Si Si O O Si O Si Si O O Si Si O O O O O O Si O O O O O O O Si O O Si O Si Si O O Si O O O O O O Hf O Hf O O O Hf O O O O O O O Hf O O Hf O O O Hf O Hf Hf Hf Hf O Hf O Hf Hf O Hf O O O O O Hf O O Hf Hf O O Hf Hf O O O O O O O O O Hf Hf O O O Hf O Hf Hf O Ba O O O O V O Ba V O O Ba O O Ba O Ba Ba", "tags": "0101000011100001110111100100111111100110000111000101011000111001111011102221111221112111112212221111212212212112212121122121211112111222112111121111111111111111111", "positions_angstrom": [[4.026, 0.804, 6.235], [7.797, 3.389, 12.147], [7.85, 9.579, 5.388], [8.055, 6.196, 9.983], [6.425, 9.243, 6.146], [7.815, 1.216, 8.602], [9.622, 6.257, 6.064], [5.628, 2.714, 8.882], [4.702, 7.726, 10.903], [1.847, 3.236, 10.414], [1.92, 6.017, 12.814], [0.784, 2.546, 5.544], [5.471, 4.987, 5.595], [0.204, 5.222, 5.363], [9.85, 6.064, 7.682], [5.915, 7.687, 9.778], [6.847, 1.999, 9.645], [1.958, 9.527, 9.19], [6.724, 6.075, 7.656], [6.585, 6.306, 9.256], [9.93, 6.112, 12.024], [3.392, 3.847, 10.11], [0.807, 7.003, 12.318], [9.876, 7.841, 5.717], [8.093, 5.905, 5.554], [4.37, 9.212, 11.528], [2.8, 4.302, 5.483], [1.184, 4.244, 7.556], [8.395, 6.289, 11.568], [6.031, 0.984, 10.63], [1.338, 6.673, 8.83], [1.954, 1.816, 9.564], [6.472, 2.48, 12.734], [4.675, 4.0, 9.146], [5.625, 5.112, 9.83], [3.598, 0.368, 7.768], [8.024, 10.09, 8.512], [1.921, 7.95, 9.671], [3.398, 7.384, 10.015], [4.524, 2.376, 6.078], [1.084, 0.961, 5.847], [5.212, 10.276, 5.762], [9.383, 9.387, 5.958], [8.357, 9.444, 11.65], [9.052, 2.926, 12.947], [2.024, 10.204, 12.482], [1.238, 4.073, 5.944], [2.177, 0.593, 8.557], [4.113, 4.438, 7.736], [2.37, 1.455, 18.082], [6.049, 7.687, 5.748], [1.023, 7.944, 11.021], [2.629, 0.649, 5.366], [8.226, 9.585, 10.046], [6.049, 0.956, 12.239], [6.734, 9.429, 7.748], [9.28, 9.691, 7.564], [1.032, 0.646, 7.434], [7.73, 3.021, 10.543], [0.63, 4.299, 9.897], [8.06, 7.857, 12.048], [10.432, 10.447, 5.265], [4.257, 4.004, 6.178], [3.591, 9.017, 14.188], [7.561, 5.049, 12.281], [0.578, 9.784, 13.184], [7.194, 10.282, 12.533], [0.467, 5.274, 8.576], [3.575, 9.83, 12.798], [5.087, 6.817, 12.139], [9.777, 10.006, 12.161], [6.55, 6.152, 6.061], [5.934, 9.845, 23.831], [8.4, 8.425, 22.488], [3.384, 9.968, 23.944], [7.701, 5.966, 17.823], [3.044, 3.788, 15.046], [0.741, 1.116, 22.01], [3.794, 4.922, 16.376], [0.407, 9.996, 23.987], [10.236, 1.422, 23.634], [6.146, 8.543, 18.775], [0.567, 8.309, 21.821], [3.12, 4.724, 18.372], [10.003, 4.759, 23.501], [8.465, 10.342, 20.534], [9.77, 5.658, 15.847], [0.625, 7.937, 19.0], [8.234, 6.962, 20.424], [0.805, 4.871, 21.943], [3.495, 6.626, 23.872], [8.424, 4.574, 22.317], [4.641, 1.334, 20.203], [0.999, 3.085, 23.78], [8.869, 6.451, 23.962], [7.155, 10.03, 22.261], [5.55, 3.128, 19.695], [3.628, 7.841, 18.197], [5.756, 5.013, 21.813], [1.949, 6.564, 18.54], [5.964, 1.369, 22.025], [4.526, 8.246, 20.005], [4.639, 8.308, 23.382], [2.329, 3.081, 22.255], [6.83, 9.912, 17.239], [3.152, 8.335, 21.968], [2.04, 10.031, 22.338], [4.658, 6.497, 15.532], [4.691, 1.122, 23.635], [1.42, 3.332, 18.634], [7.898, 9.257, 15.729], [10.061, 8.1, 23.539], [0.809, 6.511, 23.843], [5.841, 7.864, 21.695], [3.229, 4.873, 22.027], [0.495, 8.145, 13.47], [6.216, 1.812, 24.642], [4.431, 4.688, 20.156], [5.15, 9.224, 16.318], [9.086, 3.031, 24.343], [7.365, 6.4, 22.444], [9.296, 4.534, 17.297], [8.474, 0.941, 22.913], [10.791, 2.541, 19.944], [4.758, 5.009, 23.536], [3.566, 8.125, 16.139], [0.464, 5.137, 18.636], [2.107, 9.581, 17.004], [3.033, 6.55, 20.301], [3.915, 3.086, 23.705], [8.184, 3.133, 19.047], [8.474, 8.421, 18.356], [10.656, 10.427, 18.951], [5.987, 6.838, 23.818], [3.169, 1.217, 22.113], [2.122, 6.535, 22.273], [6.653, 2.555, 17.692], [5.227, 9.992, 20.899], [6.447, 4.364, 24.322], [3.07, 2.983, 20.295], [9.172, 1.488, 19.449], [2.195, 6.524, 16.522], [9.542, 8.638, 19.964], [7.276, 2.878, 23.403], [5.627, 6.284, 19.486], [10.175, 8.193, 16.158], [0.374, 10.492, 14.577], [7.932, 3.427, 16.402], [4.618, 0.668, 12.993], [5.132, 3.606, 16.916], [1.829, 10.396, 18.483], [2.818, 10.012, 19.904], [0.567, 4.11, 14.057], [7.193, 7.037, 18.966], [10.723, 3.034, 17.076], [8.247, 0.838, 17.834], [8.698, 1.324, 15.018], [1.826, 3.086, 11.973], [5.448, 0.827, 18.516], [3.904, 1.288, 15.752], [6.36, 1.148, 16.166], [4.026, 4.594, 12.659], [6.383, 7.85, 14.23]]}, "run_times": ["melt and quench of 2 cells with the learned potential PET-MAD, 64 runs (163 atoms): 2,195 to 5,053 s each on 4 vCPUs (AMD EPYC, Intel Xeon).", "r²SCAN relaxation, 128 runs (163 atoms): 127 to 901 s each on 16 vCPUs (AMD EPYC, Intel Xeon).", "HSE06 single point, 4 runs (163 atoms): 440 to 866 s each on 16 vCPUs (AMD EPYC, Intel Xeon)."]}